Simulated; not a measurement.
{"formula": "AgAlSeS", "space_group": "Cc", "property": "relaxed structure and formation energy", "method": {"name": "r²SCAN", "program": "dft", "known_error": "On compounds other than oxides and halides in our tests, it missed measured formation enthalpies by 0.06 eV per atom and volumes by 1.6% on average. Its competing phases and elements may have used one too. Put on one zero, their energies agreed within 0.13 meV per atom in nine of ten, but about one magnetic run in fifty ended in another state."}, "notes": ["A learned potential took the relaxation's first steps, and DFT finished it. No distortion of lower symmetry was looked for, except any that an order of spins or orbitals brings, so the crystal may be unstable against one.", "The hull is built from a list of measured and predicted phases of these elements, in the same method. Most of those were relaxed by a learned potential and then loosely by DFT, which in a few left the potential's cell as it was.", "In our tests the cohesive energies of 22 transition metals missed by 0.4 eV per atom on average, and a compound carries its elements' errors in proportion.", "The formation energy is relative to fcc Ag, fcc Al, trigonal Se and orthorhombic S₈.", "Our list of phases has no other structure of this formula, so none was compared.", "r²SCAN puts Cu's and Ag's filled d levels too high, so such a compound's gap is typically 0.6 to 1.1 eV too narrow, and can close."], "values": {"formation_energy_eV_per_atom": -0.823, "energy_above_hull_meV_per_atom": 4, "cohesive_energy_eV_per_atom": 3.81, "band_gap_eV": 2.12, "gap_is_direct": true, "least_direct_gap_eV": 2.12, "density_g_per_cm3": 4.47, "volume_Å3_per_atom": 22.83, "magnetic_order": "none", "dimensions_of_bonding": 3, "is_polar": true, "nearest_neighbours_Å": {"Al–S": 2.26, "Al–Se": 2.39, "Ag–S": 2.55}, "neighbours": {"Ag": "2 S at 2.55 and 2.56 Å and 2 Se at 2.67 and 2.69 Å [AgS₂Se₂ tetrahedron, angles 99 to 119°]", "Al": "2 S at 2.26 and 2.27 Å and 2 Se at 2.39 Å [AlS₂Se₂ tetrahedron]", "Se": "2 Al at 2.39 Å (115° apart) and 2 Ag at 2.67 and 2.69 Å", "S": "2 Al at 2.26 and 2.27 Å (118° apart) and 2 Ag at 2.55 and 2.56 Å"}, "shortest_distances_of_other_pairs_Å": {"Ag–Al": 3.82, "Ag–Ag": 3.85, "Al–Al": 3.89}, "lowest_mixture_of_other_formulas": [{"formula": "AgAlS2", "space_group": "I-42d", "share_of_atoms": 0.5, "formation_energy_eV_per_atom": -0.913, "structure_is_from": "the Materials Project"}, {"formula": "AgAlSe2", "space_group": "I-42d", "share_of_atoms": 0.5, "formation_energy_eV_per_atom": -0.741, "structure_is_from": "the Materials Project"}], "energy_above_that_mixture_meV_per_atom": 4}, "structure": {"cell": {"a": 8.291, "b": 8.303, "c": 6.677, "beta": 127.36}, "sites": [["Ag", "4a", 0, 0.1414, 0], ["Al", "4a", 0.016, 0.3799, 0.5011], ["Se", "4a", 0.1545, 0.1399, 0.747], ["S", "4a", 0.1173, 0.4013, 0.2543]], "relaxed_in": "r²SCAN", "before_relaxation": {"source": "a calculated one, made by putting other elements into a structure from the Materials Project or the Crystallography Open Database and relaxing it with the learned potential PET-OMat", "space_group": "Cc", "cell": {"a": 8.331, "b": 8.336, "c": 6.751, "beta": 127.13}, "sites": [["Ag", "4a", 0, 0.1412, 0], ["Al", "4a", 0.0167, 0.3801, 0.5029], ["Se", "4a", 0.1539, 0.1389, 0.7487], ["S", "4a", 0.1174, 0.4003, 0.2552]]}}, "notes_on_the_results": {"notes": ["Through its 2 Se and 2 S, Ag shares corners with 4 Ag (Ag–S/Se–Ag 98 to 99°) and 8 Al. Through its 2 Se and 2 S, Al shares corners with 8 Ag and 4 Al (Al–S/Se–Al 115 to 118°).", "The relaxed crystal is itself among the listed phases, one from OQMD.", "No moments survive from a start with parallel spins.", "The band gap is direct, at Γ."]}, "run_times": {"relaxation_and_ground_state": ["The learned potential PET-MAD, first guess at the structure, which DFT may not use (8 atoms): 11 s on 4 vCPUs (AMD EPYC).", "r²SCAN single point, 2 runs (8 atoms): 15 s (60 k-points, spin-polarised) and 26 s (245 k-points) on 4 vCPUs (AMD EPYC).", "r²SCAN relaxation (8 atoms, 60 k-points, 5 steps): 18 s on 4 vCPUs (AMD EPYC).", "r²SCAN single point with band energies, 2 runs (8 atoms, 60 k-points): 10 s (bands at 5 k-points) and 25 s (bands at 116 k-points) on 4 vCPUs (AMD EPYC).", "Together these used 7.0 vCPU-minutes."]}}